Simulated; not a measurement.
{"formula": "SnNbMoO6", "space_group": "P4_2nm", "property": "refractive index and optical absorption", "method": {"name": "r²SCAN+U by independent particles, moved to HSE06's gap, without excitons, local fields, phonons or spin–orbit coupling", "program": "dft", "known_error": "We have no test on magnets, and in our tests on 54 other crystals with direct gaps over 1.2 eV, it missed the refractive index measured below the gap by 3% on average."}, "notes": ["In a magnet one shift for all transitions is crude, and those within an ion's own shell, which colour many such crystals, are missing.", "Spin–orbit coupling, which is left out, may change the gap and this spectrum.", "The onsets share the error of HSE06's gap. In our one test on a magnet of a 4d or 5d metal HSE06's gap was about 2 eV wider than the measured one, and in 44 magnetic insulators of 3d metals it missed by 0.7 eV on average.", "Coordinates of k are in the reciprocal axes of the conventional cell.", "The remaining notes are on the crystal's structure and ground state.", "The gap in r²SCAN+U may be too narrow, but a U on Mo or W can also open a gap in a crystal that is really a metal.", "r²SCAN+U can choose the wrong magnetic order, or give one to a crystal that really has none."], "caution": "Some of these results are doubtful; see the notes after them.", "values": {"refractive_index_at_long_wavelengths": 2.33, "electronic_permittivity": 5.45, "refractive_index_at_589_nm": 2.54, "refractive_index_at_589_nm_by_polarisation": {"across c": 2.48, "along c": 2.64}, "birefringence_at_long_wavelengths": 0.125, "birefringence_at_589_nm": 0.157, "abbe_number": null, "onset_of_direct_absorption_at_1_per_μm_eV": 1.7, "onset_above_band_gap_eV": 0.03, "onset_of_direct_absorption_at_10_per_μm_eV": 2.7, "direct_absorption_at_589_nm_per_μm": 0.88, "efficiency_of_an_ideal_solar_cell_0.5_μm_thick_by_direct_absorption_percent": 21.6}, "structure": {"cell": {"a": 4.781, "c": 9.5}, "sites": [["Sn", "2a", 0, 0, 0], ["Nb", "2a", 0, 0, 0.3359], ["Mo", "2a", 0, 0, 0.6672], ["O", "4c", 0.1876, 0.1876, 0.1716], ["O", "4c", 0.196, 0.196, 0.4889], ["O", "4c", 0.202, 0.202, 0.8376]], "relaxed_in": "r²SCAN+U (U = 2.7 eV on Mo)", "starting_structure": "a calculated one from the Alexandria database"}, "ground_state": {"method": "r²SCAN+U", "program": "dft", "energy_above_hull_meV_per_atom": 16, "magnetic_order": "antiferromagnetic"}, "notes_on_the_results": {"notes": ["Every transition is moved up by 0.07 eV, which makes the least direct gap 1.69 eV, as in HSE06. That is also its band gap, to within 0.02 eV.", "The transition across r²SCAN+U's least direct gap, at a point near k = (0.28, 0.28, 0.5), is weak: its Kane energy 2|p|²/m is 0.06 eV, as a mean over polarisations (0.09 across c and 0.00 along c). No transition at that point up to 3.0 eV higher has a mean Kane energy of 1 eV.", "Some polarisation reaches 1 per μm at 1.69 eV, but from 1.93 to 2.09 eV none does, and only at 2.28 eV do they all. By axis, it is first reached at 1.69 eV across c and 2.24 eV along c. In between, the strongest absorption falls back to 0.56 per μm, at 2.04 eV.", "Up to 9 eV, the mean ε₂, smoothed by 0.1 eV, has peaks of 3.6 at 3.1 eV, 7.1 at 5.2 eV and 5.2 at 7.5 eV.", "Light of 589 nm lies above the direct gap, so the index there is the real part of a complex one, which we haven't tested and which can change fast with the wavelength. The mean index rises by 0.2610 from 656 to 486 nm, for an Abbe number of 5.9, which doesn't count, since the crystal absorbs at or near those wavelengths.", "Sunlight (AM1.5G) offers 23.4 mA/cm² above the band gap of 1.67 eV, of which a film 500 nm thick on a mirror, with no reflection at its front, absorbs 17.3. With only the radiative loss of a perfect absorber with that gap, a film's efficiency would be 21.6%.", "A weaker band lies below the main absorption, and the onset at 1 per μm may be either's.", "HSE06 can hold up moments and open a false gap in a compound of a 4d or 5d metal that is really a metal, as many ruthenates and molybdates are."]}, "run_times": {"this_property": ["HSE06 single point with band energies (18 atoms, 75 k-points, bands at 9 k-points, spin-polarised): 87 s on 16 vCPUs (AMD EPYC).", "PBEsol+U single point (18 atoms, 18 k-points, spin-polarised): 15 s on 4 vCPUs (AMD EPYC).", "HSE06 single point (18 atoms, 75 k-points, spin-polarised): 2.5 min on 16 vCPUs (AMD EPYC).", "r²SCAN+U single point with independent-particle optics, 2 runs (18 atoms, 192 k-points, spin-polarised): 40 s (1 k-point for the optics, 45 empty bands) and 18 min (70 empty bands, k·p interpolation between the k-points) on 16 vCPUs (AMD EPYC).", "Together these used 6.1 vCPU-hours."]}}